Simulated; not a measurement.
{"formula": "CsKNa2I4", "space_group": "P2/m", "property": "band gap", "method": {"name": "HSE06, without phonons or spin–orbit coupling, but for the values that name the coupling", "program": "dft"}, "notes": ["The change that spin–orbit coupling makes to the gap is from HSE06 made self-consistent with it."], "structure": {"cell": {"a": 8.357, "b": 4.781, "c": 8.602, "beta": 108.61}, "sites": [["Cs", "1a", 0, 0, 0], ["K", "1e", 0.5, 0.5, 0], ["Na", "1f", 0, 0.5, 0.5], ["Na", "1g", 0.5, 0, 0.5], ["I", "2m", 0.2508, 0, 0.7178], ["I", "2n", 0.2754, 0.5, 0.2916]], "relaxed_in": "r²SCAN+rVV10", "starting_structure": "a calculated one from the Alexandria database"}, "values": {"band_gap_eV": 4.65, "gap_type": "direct", "valence_top_at": "Γ", "conduction_bottom_at": "Γ", "least_direct_gap_eV": 4.65, "band_gap_with_spin_orbit_eV": 4.32, "least_direct_gap_with_spin_orbit_eV": 4.32}, "ground_state": {"method": "r²SCAN+rVV10", "program": "dft", "energy_above_hull_meV_per_atom": 42, "band_gap_eV": 4.21, "band_gap_with_spin_orbit_eV": 3.91, "magnetic_order": "none"}, "notes_on_the_results": {"on_the_method": {"known_error": "In our tests on ten ionic halides to which it gave 4 to 6 eV, HSE06 was 1.1 to 2.6 eV narrower than the measured band gap."}}, "run_times": {"this_property": ["HSE06 single point, 2 runs (8 atoms): 7 s (12 k-points) and 10 s (16 k-points) on 16 vCPUs (Intel Xeon).", "HSE06+SOC single point (8 atoms, 12 k-points): 42 s on 16 vCPUs (Intel Xeon).", "Together these used 16 vCPU-minutes."]}}